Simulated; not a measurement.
{"formula": "MgAl2O4", "space_group": "R3m", "property": "spin–orbit splittings at the band edges", "method": {"name": "r²SCAN with spin–orbit coupling", "program": "dft", "known_error": "In our tests on 11 semiconductors with no atom heavier than tellurium, r²SCAN's split-off energies were typically 5% under the measured ones (in Carrier and Wei, arXiv:cond-mat/0403409), while its gaps are usually too narrow, and its spin splittings have had only one test against measurement (Sakano et al., arXiv:1205.3005)."}, "notes": ["The bands, and so the gap, were made self-consistent with spin–orbit coupling, with no atom moved.", "The remaining notes are on the crystal's structure and ground state.", "The gap in r²SCAN is typically 20 to 30% too narrow, by our tests."], "structure": {"cell": {"a": 5.714, "c": 56.018}, "sites": [["Mg", "3a", 0, 0, 0], ["Mg", "3a", 0, 0, 0.0605], ["Mg", "3a", 0, 0, 0.2493], ["Mg", "3a", 0, 0, 0.3112], ["Mg", "3a", 0, 0, 0.4044], ["Mg", "3a", 0, 0, 0.4989], ["Mg", "3a", 0, 0, 0.5618], ["Mg", "3a", 0, 0, 0.8117], ["Al", "3a", 0, 0, 0.1558], ["Al", "3a", 0, 0, 0.6554], ["Al", "3a", 0, 0, 0.7496], ["Al", "3a", 0, 0, 0.9056], ["Al", "9b", 0.1645, 0.8355, 0.1139], ["Al", "9b", 0.164, 0.836, 0.3634], ["Al", "9b", 0.1664, 0.8336, 0.8639], ["Al", "9b", 0.1666, 0.8334, 0.6139], ["O", "3a", 0, 0, 0.0961], ["O", "3a", 0, 0, 0.2145], ["O", "3a", 0, 0, 0.3453], ["O", "3a", 0, 0, 0.4635], ["O", "3a", 0, 0, 0.5962], ["O", "3a", 0, 0, 0.7174], ["O", "3a", 0, 0, 0.8463], ["O", "3a", 0, 0, 0.9648], ["O", "9b", 0.146, 0.854, 0.6774], ["O", "9b", 0.1484, 0.8516, 0.9274], ["O", "9b", 0.149, 0.851, 0.1774], ["O", "9b", 0.1631, 0.8369, 0.4282], ["O", "9b", 0.1795, 0.8205, 0.0481], ["O", "9b", 0.1849, 0.8151, 0.2999], ["O", "9b", 0.1848, 0.8152, 0.5501], ["O", "9b", 0.1857, 0.8143, 0.8004]], "relaxed_in": "r²SCAN", "starting_structure": "a calculated one from the Materials Project"}, "values": {"r²SCAN_gap_without_the_coupling_eV": 5.66, "r²SCAN_gap_with_the_coupling_eV": 5.65, "valence_top_at": "Γ", "conduction_bottom_at": "Γ", "valence_spin_splitting_meV": 0, "valence_spin_splitting_coefficient_α_eV_Å": "under 0.05", "conduction_spin_splitting_meV": 0, "conduction_spin_splitting_coefficient_α_eV_Å": "under 0.05"}, "ground_state": {"method": "r²SCAN", "program": "dft", "energy_above_hull_meV_per_atom": 7, "magnetic_order": "none"}, "notes_on_the_results": {"notes": ["Without the coupling, neither edge is a threefold level that lies clear of the other bands, so no split-off energy is given.", "Spins at the valence edge: the band's two branches lie within 1 meV of each other. Near Γ they have no splitting that is linear in k, or one with a coefficient under 0.05 eV Å.", "Spins at the conduction edge: the band's two branches lie within 1 meV of each other. Near Γ they have no splitting that is linear in k, or one with a coefficient under 0.05 eV Å.", "The remaining notes are on the crystal's structure and ground state.", "The crystal lies 7 meV per atom above another structure of this formula, a measured one (COD 9005807) in space group Fd-3m."]}, "run_times": {"this_property": ["r²SCAN+SOC single point with band energies (56 atoms, 16 k-points, with a search for the band edges over many further k-points): 2.4 min on 16 vCPUs (AMD EPYC)."]}}